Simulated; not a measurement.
{"formula": "Tb3Au3Sb4", "space_group": "I-43d", "property": "elastic stiffness", "method": {"name": "r²SCAN, from the stresses under strains of about 1% with the atoms relaxed, at 0 K", "program": "our DFT code", "known_error": "In our tests of r²SCAN on semiconductors and insulators without moments, the bulk modulus was typically 6% from the measured one (167 crystals), and the shear modulus 4%, mostly too high (57)."}, "notes": ["The constants are the independent ones, in Voigt's notation.", "The first three moduli are a polycrystal's, as Hill's means of Reuss's and Voigt's bounds, and they give the sound speeds and the Debye temperature. The hydrostatic bulk modulus is a single crystal's, in the limit of zero pressure. The minimum conductivity is Cahill's estimate of what vibrations alone would carry in the same solid fully disordered, at high temperature, and isn't the crystal's.", "An elastically stable crystal can still have unstable vibrations.", "With 4f held in the core, any softening from those electrons' order or their response to a strain is left out. In our tests on 19 such crystals of trivalent lanthanides, eight of them elements, the bulk modulus was typically 4% from the measured one.", "The values leave out spin–orbit coupling.", "The remaining notes are on the crystal's structure and ground state.", "Tb is calculated as trivalent, with its 4f electrons held in the core, so their moment and levels are left out. Its PAW file is pslibrary's, regenerated with an added f projector that was set by agreement with VASP.", "The ground state's values with spin–orbit coupling are our DFT code's without it, plus the changes that VASP finds in r²SCAN, since our DFT code can't add it with our PAW files that hold 4f electrons in the core."], "caution": "The crystal's structure or ground state is in some doubt; see the notes after the results.", "structure": {"cell": {"a": 9.904}, "sites": [["Tb", "12a", 0.375, 0, 0.25], ["Au", "12b", 0.875, 0, 0.25], ["Sb", "16c", 0.0871, 0.0871, 0.0871]], "relaxed_in": "r²SCAN", "starting_structure": "a calculated one from the Open Quantum Materials Database"}, "values": {"bulk_modulus_GPa": 87.8, "shear_modulus_GPa": 43.8, "young_modulus_GPa": 113, "poisson_ratio": 0.29, "elastically_stable": true, "elastic_constants_GPa": {"C11": 144, "C12": 59.8, "C44": 45.0}, "density_g_per_cm3": 10.6, "hydrostatic_bulk_modulus_GPa": 87.8, "bulk_modulus_bounds_GPa": [87.8, 87.8], "shear_modulus_bounds_GPa": [43.8, 43.8], "universal_anisotropy_index": 0.0, "bulk_over_shear_modulus": 2.0, "young_moduli_along_x_y_z_GPa": [109, 109, 109], "linear_compressibilities_along_x_y_z_per_TPa": [3.8, 3.8, 3.8], "longitudinal_sound_speed_km_per_s": 3.71, "transverse_sound_speed_km_per_s": 2.03, "mean_sound_speed_km_per_s": 2.26, "debye_temperature_K": 233, "minimum_lattice_thermal_conductivity_W_per_m_K": 0.52}, "ground_state": {"method": "r²SCAN", "program": "our DFT code", "energy_above_hull_meV_per_atom": 0, "magnetic_order_without_4f_moments": "none"}, "notes_on_the_results": {"notes": ["The remaining notes are on the crystal's structure and ground state.", "Without spin–orbit coupling, a narrow gap in r²SCAN of a compound of Sb, Te, Hg or Tl can be too wide as well as too narrow."]}, "run_times": {"this_property": ["Our DFT code, r²SCAN relaxation in a fixed cell for the elastic constants, 3 runs (20 atoms, 5×5×5 k-mesh): from 17 s (1 step) to 89 s (4 steps) on 16 vCPUs (AMD EPYC), summing to 3.2 min."]}}